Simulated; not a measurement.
{"formula": "Hf3ZrC2Se2", "space_group": "P3m1", "property": "relaxed structure and formation energy", "method": {"name": "r²SCAN", "program": "dft", "known_error": "On compounds other than oxides and halides in our tests, it missed measured formation enthalpies by 0.06 eV per atom and volumes by 1.6% on average. Its competing phases and elements may have used one too. Put on one zero, their energies agreed within 0.13 meV per atom in nine of ten, but about one magnetic run in fifty ended in another state."}, "notes": ["A learned potential took the relaxation's first steps, and DFT finished it. No distortion of lower symmetry was looked for, except any that an order of spins or orbitals brings, so the crystal may be unstable against one.", "The values with spin–orbit coupling rest on a further run, with no atom moved. All the others leave it out.", "The hull is built from a list of measured and predicted phases of these elements, in the same method. Most of those were relaxed by a learned potential and then loosely by DFT, which in a few left the potential's cell as it was.", "In our tests the cohesive energies of 22 transition metals missed by 0.4 eV per atom on average, and a compound carries its elements' errors in proportion.", "The states at the Fermi level are averaged over about 0.1 eV.", "A label such as Hf1 counts that element's sites, in the structure's order.", "Our list of phases has no other structure of this formula, so none was compared."], "values": {"formation_energy_eV_per_atom": -1.329, "energy_above_hull_meV_per_atom": 0, "cohesive_energy_eV_per_atom": 6.96, "band_gap_eV": 0.0, "states_at_fermi_level_per_eV_per_atom": 0.16, "unenhanced_sommerfeld_coefficient_mJ_per_K2_per_mol_of_atoms": 0.38, "density_g_per_cm3": 10.48, "volume_Å3_per_atom": 16.01, "magnetic_order": "none", "formation_energy_with_spin_orbit_eV_per_atom": -1.327, "band_gap_with_spin_orbit_eV": 0.0, "states_at_fermi_level_with_spin_orbit_per_eV_per_atom": 0.16, "dimensions_of_bonding": 3, "is_polar": true, "nearest_neighbours_Å": {"Hf–C": 2.29, "Zr–C": 2.35, "Hf–Se": 2.76}, "neighbours": {"Hf1": "3 C at 2.29 Å, 3 Se at 2.77 Å, 3 Zr at 3.10 Å and 6 Hf at 3.45 Å [HfC₃Se₃ octahedron, angles 77 to 98°]", "Hf2 and Hf3": "3 C at 2.31 Å, 3 Se at 2.76 to 2.77 Å and 9 Hf at 3.08 to 3.45 Å [HfC₃Se₃ octahedron, angles 77 to 97°]", "Zr": "3 C at 2.35 Å, 3 Se at 2.80 Å, 3 Hf at 3.10 Å and 6 Zr at 3.45 Å [ZrC₃Se₃ octahedron, angles 76 to 95°]", "C1": "6 Hf at 2.31 Å", "C2": "3 Hf at 2.29 Å and 3 Zr at 2.35 Å", "Se1": "3 Hf at 2.76 Å and 3 Zr at 2.80 Å", "Se2": "6 Hf at 2.77 Å"}, "lowest_mixture_of_other_formulas": [{"formula": "Hf2CSe", "space_group": "P6_3/mmc", "share_of_atoms": 0.5, "formation_energy_eV_per_atom": -1.307, "structure_is_by_analogy": true}, {"formula": "HfZrCSe", "space_group": "P6_3mc", "share_of_atoms": 0.5, "formation_energy_eV_per_atom": -1.352, "structure_is_from": "OQMD"}], "energy_above_that_mixture_meV_per_atom": 0}, "structure": {"cell": {"a": 3.446, "c": 12.454}, "sites": [["Hf", "1a", 0, 0, 0], ["Hf", "1a", 0, 0, 0.3095], ["Hf", "1b", "1/3", "2/3", 0.4981], ["Zr", "1b", "1/3", "2/3", 0.8092], ["C", "1c", "2/3", "1/3", 0.4035], ["C", "1c", "2/3", "1/3", 0.9089], ["Se", "1a", 0, 0, 0.6513], ["Se", "1b", "1/3", "2/3", 0.1551]], "relaxed_in": "r²SCAN", "before_relaxation": {"source": "a calculated one from the Open Quantum Materials Database", "space_group": "P3m1", "cell": {"a": 3.446, "c": 12.53}, "sites": [["Hf", "1a", 0, 0, 0], ["Hf", "1a", 0, 0, 0.3098], ["Hf", "1b", "1/3", "2/3", 0.4984], ["Zr", "1b", "1/3", "2/3", 0.8089], ["C", "1c", "2/3", "1/3", 0.4039], ["C", "1c", "2/3", "1/3", 0.909], ["Se", "1a", 0, 0, 0.651], ["Se", "1b", "1/3", "2/3", 0.1552]]}}, "notes_on_the_results": {"notes": ["Through its 3 C and 3 Se, Hf1 shares a face with 1 Hf, edges with 6 Hf and 3 Zr, and corners with 6 Hf (Hf–Se–Hf 138°) and 3 Zr. Through its 3 C and 3 Se, Hf2 shares a face with 1 Hf, edges with 9 Hf, and corners with 9 Hf (Hf–C/Se–Hf 138 to 180°). Through its 3 C and 3 Se, Hf3 shares a face with 1 Zr, edges with 9 Hf, and corners with 3 Hf (Hf–C–Hf 180°) and 6 Zr. Through its 3 C and 3 Se, Zr shares a face with 1 Hf, edges with 3 Hf and 6 Zr, and corners with 9 Hf.", "The formation energy is relative to hcp Hf, ω-Zr (lower in r²SCAN than its usual form), graphite and trigonal Se.", "The relaxed crystal is itself among the listed phases, one from OQMD.", "No lower state came from starting with parallel spins.", "Its electrons could fill whole bands, but these overlap the next by at least 0.90 eV."]}, "run_times": {"relaxation_and_ground_state": ["The learned potential PET-MAD, first guess at the structure, which DFT may not use (8 atoms): 18 s on 4 vCPUs (AMD EPYC).", "r²SCAN single point, 5 runs (8 atoms): from 11 s (300 k-points, light settings) to 28 s (784 k-points) on 4 vCPUs (AMD EPYC), summing to 94 s.", "r²SCAN relaxation, 2 runs (8 atoms): 12 s (363 k-points, 5 steps) and 15 s (784 k-points, 4 steps) on 16 vCPUs (AMD EPYC).", "r²SCAN single point with band energies (8 atoms, 450 k-points, bands at 182 k-points): 21 s on 16 vCPUs (AMD EPYC).", "r²SCAN single point with density of states (8 atoms, 225 k-points, 1,800-point k-mesh for the density of states): 33 s on 4 vCPUs (AMD EPYC).", "r²SCAN+SOC single point with density of states (8 atoms, 225 k-points, 1,800-point k-mesh for the density of states): 41 s on 16 vCPUs (AMD EPYC).", "Together these used 33 vCPU-minutes."]}}